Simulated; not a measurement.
{"formula": "MnAlSi", "space_group": "I4mm", "property": "point defect", "of": {"defect": "P on Si's site"}, "method": {"name": "HSE06 supercell at one k-point, with the atoms held where r²SCAN left them after a search in PBEsol, and corrected for its size", "program": "VASP 6.6.1, with our DFT code for the band gap and the permittivities, and pydefect 0.10.1 for the correction", "known_error": "Twenty donors' levels were 0.13 eV from measured ones on average, but the eight deeper than 0.1 eV were 0.3 off and the worst 1.2."}, "notes": ["Charges from +1 to −1 were calculated, in a supercell of 60 atoms whose images lie 9.5 Å apart. There, at one mean-value k-point, away from Γ, VASP relaxed ten defect structures with PBEsol, and then, with r²SCAN, the best at each charge that the defect held. A relaxation stops, often at its first step in the second functional, once it is predicted to gain under 4 meV more in the first or 8 meV in the second, and that gain is counted. One that runs out of steps may have up to 50 meV left. The size correction (after Kumagai and Oba) uses a static permittivity of 37 to 43 by axis.", "Only the nearest neighbours are listed, so longer bonds may be left out.", "The remaining notes are on the crystal's structure and ground state.", "In an intermetallic compound, boride, carbide or silicide of a transition metal, the gap in r²SCAN can be too wide as well as too narrow."], "caution": "Some of these results are doubtful; see the notes after them.", "structure": {"cell": {"a": 2.998, "c": 7.925}, "sites": [["Mn", "2a", 0, 0, 0], ["Al", "2a", 0, 0, 0.3272], ["Si", "2a", 0, 0, 0.6419]], "relaxed_in": "r²SCAN", "starting_structure": "a calculated one from the Alexandria database"}, "values": {"host_band_gap_eV": 2.04, "stable_charges": null, "transition_levels": [{"charges": "+1/0", "above_valence_band_eV": null, "below_conduction_band_eV": null}]}, "ground_state": {"method": "r²SCAN", "program": "our DFT code", "energy_above_hull_meV_per_atom": 30, "magnetic_order": "none"}, "notes_on_the_results": {"notes": ["VASP then ran HSE06 on two of the defect's structures and on the perfect cell, with the atoms held. Those are the states that were stable in r²SCAN or might become so, and the hybrid hasn't tested any other charge. The valence-band top is the perfect cell's highest level, moved by r²SCAN's step from its k-point to the true top, and the gap of 2.0 eV is HSE06's by our DFT code.", "A carrier that is widely spread in r²SCAN isn't shown to be localised in the hybrid. In so small a cell its exchange with itself and the size correction then make its level too deep, so that isn't settled.", "As the Fermi level rises through the gap, the defect's charge seems to go from +1 to 0. (+1/0) isn't settled, and came out 1.17 eV above the valence-band top and 0.87 eV below the conduction-band bottom. No negative state was found to be stable in the gap.", "Counting from the valence-band top, the study from r²SCAN's energies, in the same gap, has (+1/0) shallow, under 0.01 eV from the conduction-band bottom by a hydrogen-like model.", "At a charge of +1, it has 5 Mn at 2.33 to 2.93 Å and 5 Al at 2.46 to 2.61 Å, where Si had 5 Mn at 2.40 to 2.84 Å and 5 Al at 2.49 to 2.58 Å. At a charge of 0, with one unpaired electron, it has 5 Mn at 2.32 to 2.94 Å and 5 Al at 2.46 to 2.61 Å, where Si had 5 Mn at 2.40 to 2.84 Å and 5 Al at 2.49 to 2.58 Å.", "At a charge of 0 the host's own atoms have taken moments in the hybrid, which the runs without spin lack. That can make it far too stable, so these levels and energies can't be trusted. At a charge of −1 the extra electrons spread widely from each of the search's usual starting structures that settled in PBEsol, whose conduction band lies too low. So four distorted starting structures were relaxed again at a k-point where that band lies 0.06 eV higher. None gave a settled structure with those electrons localised in the gap. A DX centre isn't ruled out.", "The remaining notes are on the crystal's structure and ground state.", "The crystal lies 30 meV per atom above another structure of this formula, one from our own calculations in space group P4/nmm."]}, "run_times": {"this_property": ["Our DFT code, r²SCAN single point (3 atoms, 243 k-points): 5 s on 4 vCPUs (AMD EPYC).", "Our DFT code, HSE06 single point with band energies (3 atoms, 512 k-points, bands at 5 k-points): 7.5 min on 16 vCPUs (AMD EPYC).", "Our DFT code, r²SCAN single point with band energies (3 atoms, 512 k-points, bands at 4 k-points): 5 s on 4 vCPUs (AMD EPYC).", "Our DFT code, r²SCAN DFPT Γ-point phonons, permittivity and Born charges with their ground state (3 atoms, 800 k-points, further k-points of its own for the field's response): 6 s on 16 vCPUs (AMD EPYC).", "pydefect, finite-size charge corrections, 10 runs: 2 to 3 s each on 4 vCPUs, summing to 26 s.", "Its runs, timed or not, include those on the perfect crystal, and the semilocal search for the defect's structures."]}}